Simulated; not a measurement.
{"material": "amorphous Si₅₁Ca₄₉ oxide", "family": "silicate glasses and oxynitrides", "design": {"base": "Si", "second": "Ca", "second_percent": 49, "third": null, "third_percent": 0, "fourth": null, "fourth_percent": 0, "nitrogen": 0}, "nominal_atomic_percent": {"Ca": 19.52, "O": 60.16, "Si": 20.32}, "method": "One cell of this glass, which learned potentials quenched from the melt and DFT then relaxed. One cell's values scatter about the glass's. Springs kept the hot anions from pairing. So fast a quench leaves more disorder than a real glass has, and the composition may really crystallise or unmix. VASP then calculated the cells in r²SCAN+rVV10 at one k-point, without spin. A learned potential proposes how the ions follow a strain or a field, and directions in which it slides are pinned. That can leave one cell's modulus a fifth too high. The moduli are Voigt's averages, an upper bound. Neighbours are counted within 1.32 times the cation's usual distance to its three nearest anions, and their means are over the cations. The mean bond length averages each kind of bond's median. The formation energy is from the elements' crystals and molecules, with no correction. The electrons' responses are plain r²SCAN's. The spectrum is of independent electrons on a finer mesh, with the empty bands raised by HSE06's shift. Tauc's line is fitted where α is 30,000 to 200,000 per cm, and no gap is given where it ends well below the cells' lowest transitions. The index is at 633 nm, from ε∞ in a finite field, with that spectrum's dispersion.", "check_against_measurements": {"summary": "Against measurements on dense films and bulk glasses of oxides and oxynitrides, this method's mean error, and its root-mean-square error in a change, were: density 1% low and 5% (45 cases); Young's modulus 18% low and 21% (29 cases); index 1% high and 3% (34 cases); dielectric constant κ 3% low and 37% (76 cases); Tauc gap 13% low and 23% (31 cases, and 1 with no value). Over amorphous materials of all sorts, they were 1% high and 2% for 50 bond lengths, and 1% high and 13% for 53 coordination numbers. No formation energy or thermal conductivity was compared.", "properties": {"density": {"bar": "met", "least_change_taken_as_resolved": "12%"}, "Young's modulus": {"bar": "missed, with an error in a change of 21% (23% among films), against a bar of 11% and 64% for predicting no change", "least_change_taken_as_resolved": "26%"}, "refractive index": {"bar": "missed, with an error in a change of 4.1% among films, against a bar of 3.5% and 19% for predicting no change", "least_change_taken_as_resolved": "7%"}, "dielectric constant κ": {"bar": "missed, with an error in a change of 37% (45% among films), against a bar of 15% and 90% for predicting no change", "least_change_taken_as_resolved": "57%"}, "Tauc gap": {"bar": "missed, with an error in a change of 23%, against a bar of 9% and 39% for predicting no change", "least_change_taken_as_resolved": "26%"}, "mean bond length": {"bar": "missed, with an error in a change of 2.7% among films, against a bar of 2% and 22% for predicting no change", "least_change_taken_as_resolved": "4%"}, "mean coordination number": {"bar": "missed, with an error in a change of 13% (15% among films), against a bar of 10% and 69% for predicting no change", "least_change_taken_as_resolved": "17%"}}}, "atoms_in_the_cell": {"Ca": 19, "O": 59, "Si": 20}, "density_g_per_cm3": 2.807, "youngs_modulus_gpa": 71.976, "mean_coordination": 4.974, "mean_bond_length_angstrom": 2.076, "formation_energy_ev_per_atom": -3.219, "static_dielectric_constant": 8.256, "refractive_index": 1.636, "tauc_gap_ev": 6.371, "bulk_modulus_gpa": 61.592, "shear_modulus_gpa": 27.572, "electronic_dielectric_constant": 2.633, "hse06_gap_between_levels_at_gamma_ev": 5.558, "failures": [], "structure_from_the_learned_potential": {"cubic_cell_side_angstrom": 11.057, "positions_angstrom": {"Ca": [[9.396, 4.48, 2.745], [4.589, 7.112, 9.421], [8.406, 10.442, 5.557], [8.699, 7.389, 1.107], [9.589, 1.005, 1.78], [7.951, 6.99, 8.66], [3.73, 0.555, 3.808], [0.655, 4.582, 4.958], [5.186, 0.986, 7.638], [7.805, 3.331, 10.433], [1.277, 3.826, 0.751], [5.738, 5.763, 1.535], [7.394, 6.518, 4.435], [10.773, 9.294, 2.96], [4.95, 1.349, 0.712], [0.921, 7.857, 10.631], [2.03, 5.243, 7.887], [4.215, 5.269, 5.299], [3.35, 9.141, 1.477]], "O": [[9.814, 5.995, 4.559], [4.122, 9.428, 3.574], [6.55, 7.574, 0.208], [6.061, 3.232, 7.153], [8.513, 7.17, 6.546], [2.305, 8.841, 6.033], [6.331, 4.627, 4.935], [10.841, 7.331, 1.743], [9.337, 5.05, 8.816], [7.207, 2.129, 5.045], [1.321, 7.719, 3.789], [6.154, 10.086, 1.38], [7.761, 5.876, 2.364], [1.396, 1.349, 5.312], [6.626, 5.059, 9.051], [8.573, 1.086, 10.84], [1.619, 10.099, 8.256], [9.436, 8.65, 4.657], [9.767, 4.5, 0.306], [0.802, 5.38, 9.972], [4.114, 5.492, 10.843], [3.962, 1.401, 5.804], [6.395, 10.336, 6.569], [2.572, 3.64, 6.063], [4.518, 3.395, 9.178], [8.049, 2.555, 2.499], [3.044, 0.376, 1.654], [0.641, 1.614, 1.166], [6.126, 8.073, 8.123], [10.502, 2.844, 4.248], [7.366, 9.75, 10.14], [6.691, 8.739, 3.587], [4.602, 9.187, 10.619], [2.408, 1.576, 7.828], [9.178, 2.635, 8.328], [5.464, 1.725, 2.942], [10.007, 1.041, 6.338], [5.819, 3.589, 0.449], [8.587, 0.12, 8.343], [3.285, 2.999, 0.398], [9.809, 7.04, 10.214], [10.422, 0.234, 3.916], [0.032, 0.976, 8.809], [2.198, 0.624, 10.266], [4.433, 5.433, 7.565], [8.45, 4.121, 6.398], [6.303, 1.057, 9.616], [8.704, 9.566, 1.926], [2.482, 7.667, 8.531], [7.469, 0.169, 3.472], [2.242, 6.179, 5.69], [1.041, 5.154, 2.685], [5.26, 8.076, 5.667], [2.296, 7.191, 1.339], [4.939, 6.799, 3.49], [0.026, 4.183, 7.091], [4.136, 9.661, 7.592], [0.135, 7.509, 6.258], [1.048, 9.966, 0.916]], "Si": [[6.143, 9.119, 11.031], [1.15, 6.74, 2.378], [1.584, 0.567, 8.791], [1.662, 0.431, 0.778], [7.697, 0.26, 9.783], [7.032, 3.541, 5.851], [9.741, 7.309, 5.524], [10.85, 1.429, 4.889], [7.279, 9.882, 2.565], [2.637, 8.998, 7.632], [4.396, 3.921, 10.765], [5.121, 8.296, 4.047], [5.575, 9.029, 6.991], [9.585, 4.04, 7.556], [2.576, 2.055, 6.245], [1.531, 7.567, 5.417], [10.253, 5.469, 10.146], [6.982, 1.797, 3.424], [5.446, 4.37, 8.227], [9.754, 1.175, 7.955]]}}, "structure_relaxed_by_dft": {"cubic_cell_side_angstrom": 11.028, "positions_angstrom": {"Ca": [[9.373, 4.463, 2.74], [4.561, 7.089, 9.406], [8.399, 10.42, 5.538], [8.672, 7.357, 1.095], [9.573, 0.98, 1.771], [7.926, 6.966, 8.632], [3.729, 0.556, 3.806], [0.671, 4.562, 4.934], [5.19, 0.983, 7.622], [7.79, 3.309, 10.451], [1.264, 3.825, 0.744], [5.71, 5.729, 1.545], [7.373, 6.503, 4.423], [10.738, 9.26, 2.943], [4.932, 1.33, 0.704], [0.914, 7.866, 10.592], [2.032, 5.212, 7.873], [4.202, 5.274, 5.293], [3.34, 9.121, 1.47]], "O": [[9.802, 5.97, 4.55], [4.095, 9.403, 3.565], [6.509, 7.544, 0.219], [6.052, 3.219, 7.132], [8.474, 7.146, 6.524], [2.299, 8.841, 6.012], [6.305, 4.609, 4.902], [10.804, 7.295, 1.74], [9.33, 5.059, 8.767], [7.208, 2.119, 5.024], [1.32, 7.699, 3.778], [6.125, 10.062, 1.37], [7.735, 5.856, 2.361], [1.405, 1.345, 5.291], [6.63, 5.027, 9.049], [8.571, 1.071, 10.81], [1.609, 10.097, 8.228], [9.391, 8.618, 4.623], [9.732, 4.51, 0.297], [0.811, 5.362, 9.933], [4.094, 5.469, 10.818], [3.967, 1.382, 5.802], [6.398, 10.308, 6.552], [2.587, 3.639, 6.028], [4.506, 3.369, 9.157], [8.035, 2.542, 2.467], [3.029, 0.373, 1.667], [0.628, 1.631, 1.162], [6.104, 8.051, 8.124], [10.473, 2.84, 4.231], [7.359, 9.706, 10.115], [6.662, 8.704, 3.567], [4.575, 9.178, 10.571], [2.391, 1.608, 7.816], [9.13, 2.636, 8.304], [5.448, 1.724, 2.928], [9.996, 1.05, 6.327], [5.796, 3.56, 0.459], [8.57, 0.108, 8.317], [3.261, 2.978, 0.409], [9.79, 7.044, 10.172], [10.392, 0.22, 3.911], [0.025, 0.995, 8.816], [2.204, 0.631, 10.251], [4.433, 5.421, 7.557], [8.43, 4.124, 6.364], [6.289, 1.041, 9.602], [8.68, 9.532, 1.905], [2.472, 7.66, 8.509], [7.452, 0.165, 3.457], [2.228, 6.17, 5.7], [1.07, 5.135, 2.682], [5.244, 8.052, 5.659], [2.291, 7.185, 1.322], [4.906, 6.771, 3.483], [0.039, 4.141, 7.064], [4.132, 9.65, 7.574], [0.124, 7.516, 6.249], [1.023, 9.952, 0.918]], "Si": [[6.116, 9.093, 10.993], [1.155, 6.722, 2.369], [1.581, 0.589, 8.779], [1.653, 0.444, 0.786], [7.687, 0.245, 9.758], [7.015, 3.53, 5.825], [9.708, 7.29, 5.507], [10.828, 1.425, 4.873], [7.255, 9.849, 2.552], [2.628, 8.996, 7.612], [4.374, 3.896, 10.742], [5.094, 8.27, 4.039], [5.569, 9.006, 6.98], [9.56, 4.032, 7.524], [2.582, 2.055, 6.227], [1.523, 7.56, 5.409], [10.231, 5.47, 10.102], [6.971, 1.789, 3.404], [5.443, 4.349, 8.216], [9.729, 1.179, 7.939]]}}, "run_times": ["melt and quench on the learned potential PET-MAD-S 1.6, 6 runs (98 to 100 atoms): 3,432 to 4,576 s each on 4 vCPUs (AMD EPYC, Intel Xeon).", "r²SCAN+rVV10 relaxation in VASP, 6 runs (98 to 100 atoms): 260 to 556 s each on 16 vCPUs (AMD EPYC, Intel Xeon).", "r²SCAN response to a field in VASP, 4 runs (98 to 100 atoms): 833 to 2,297 s each on 16 vCPUs (AMD EPYC, Intel Xeon).", "r²SCAN+rVV10 force constants in VASP, 4 runs (98 to 100 atoms): 438 to 1,068 s each on 16 vCPUs (AMD EPYC, Intel Xeon).", "r²SCAN+rVV10 elastic constants in VASP, 6 runs (98 to 100 atoms): 647 to 1,082 s each on 16 vCPUs (AMD EPYC, Intel Xeon).", "HSE06 levels in VASP, 4 runs (98 to 100 atoms): 130 to 263 s each on 16 vCPUs (AMD EPYC, Intel Xeon).", "r²SCAN optical spectrum in VASP, 4 runs (98 to 100 atoms): 513 to 703 s each on 16 vCPUs (AMD EPYC, Intel Xeon)."]}